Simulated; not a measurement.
{"formula": "NiPd3Al4", "space_group": "P4/mmm", "property": "relaxed structure and formation energy", "method": {"name": "r²SCAN", "program": "dft", "known_error": "On alloys and other crystals with few anions or none in our tests, it missed measured formation enthalpies by 0.05 eV per atom and volumes by 1.5% on average. Its competing phases and elements may have used any of our builds. Put on one zero, their energies agreed within 0.13 meV per atom in nine of ten, but about one magnetic run in fifty ended in another state."}, "notes": ["A learned potential took the relaxation's first steps, and DFT finished it. No distortion of lower symmetry was looked for, except any that an order of spins or orbitals brings, so the crystal may be unstable against one.", "The hull is built from a list of measured and predicted phases of these elements, in the same method. Most of those were relaxed by a learned potential and then loosely by DFT, which in a few left the potential's cell as it was.", "In our tests the cohesive energies of 22 transition metals missed by 0.4 eV per atom on average, and a compound carries its elements' errors in proportion.", "The states at the Fermi level are averaged over about 0.1 eV.", "A label such as Pd1 counts that element's sites, in the structure's order.", "The formation energy is relative to ferromagnetic fcc Ni, fcc Pd (ferromagnetic in r²SCAN, unlike the real metal; the moments lower that metal by about 10 meV per Pd atom) and fcc Al.", "Our list of phases has no other structure of this formula, so none was compared."], "values": {"formation_energy_eV_per_atom": -0.829, "energy_above_hull_meV_per_atom": 35, "cohesive_energy_eV_per_atom": 4.74, "band_gap_eV": 0.0, "states_at_fermi_level_per_eV_per_atom": 0.32, "unenhanced_sommerfeld_coefficient_mJ_per_K2_per_mol_of_atoms": 0.76, "density_g_per_cm3": 7.42, "volume_Å3_per_atom": 13.6, "magnetic_order": "none", "dimensions_of_bonding": 3, "is_polar": false, "nearest_neighbours_Å": {"Ni–Al": 2.52, "Pd–Al": 2.63}, "neighbours": {"Ni": "8 Al at 2.52 Å and 2 Pd at 2.95 Å", "Pd1": "8 Al at 2.63 Å and 4 Pd at 2.99 Å", "Pd2": "8 Al at 2.64 Å, 1 Ni at 2.95 Å and 4 Pd at 2.99 Å", "Al1": "4 Ni at 2.52 Å, 4 Pd at 2.64 Å and 5 Al (1 at 2.74 and 4 at 2.99 Å)", "Al2": "8 Pd (4 at 2.63 and 4 at 2.64 Å) and 4 Al at 2.99 Å"}, "shortest_distances_of_other_pairs_Å": {"Ni–Ni": 2.99}, "lowest_mixture_of_other_formulas": [{"formula": "PdAl", "space_group": "P2_13", "share_of_atoms": 0.75, "formation_energy_eV_per_atom": -0.926, "structure_is_from": "the Materials Project"}, {"formula": "NiAl", "space_group": "Pm-3m", "share_of_atoms": 0.25, "formation_energy_eV_per_atom": -0.676, "structure_is_from": "the Materials Project"}], "energy_above_that_mixture_meV_per_atom": 35}, "structure": {"cell": {"a": 2.986, "c": 12.2}, "sites": [["Ni", "1a", 0, 0, 0], ["Pd", "1b", 0, 0, 0.5], ["Pd", "2g", 0, 0, 0.2416], ["Al", "2h", 0.5, 0.5, 0.1121], ["Al", "2h", 0.5, 0.5, 0.3712]], "relaxed_in": "r²SCAN", "before_relaxation": {"source": "a calculated one from the Alexandria database", "space_group": "P4/mmm", "cell": {"a": 3.005, "c": 12.384}, "sites": [["Ni", "1a", 0, 0, 0], ["Pd", "1b", 0, 0, 0.5], ["Pd", "2g", 0, 0, 0.2416], ["Al", "2h", 0.5, 0.5, 0.1115], ["Al", "2h", 0.5, 0.5, 0.3708]]}}, "notes_on_the_results": {"notes": ["No lower state came from starting with parallel or opposed spins."]}, "run_times": {"relaxation_and_ground_state": ["The learned potential PET-OMat, first guess at the structure, which DFT may not use (8 atoms): 17 s on 4 vCPUs (Intel Xeon).", "r²SCAN single point, 9 runs: from 9 s (8 atoms, 98 k-points, spin-polarised) to 22 s (16 atoms, 144 k-points, spin-polarised, light settings) on 4 vCPUs (AMD EPYC), summing to 2.1 min.", "r²SCAN single point (16 atoms, 144 k-points, spin-polarised, light settings): 11 s on 16 vCPUs (AMD EPYC).", "r²SCAN relaxation (8 atoms, 324 k-points, 6 steps): 19 s on 4 vCPUs (AMD EPYC).", "r²SCAN single point with band energies (8 atoms, 392 k-points, bands at 207 k-points): 22 s on 4 vCPUs (AMD EPYC).", "Together these used 15 vCPU-minutes."]}}